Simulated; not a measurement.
{"formula": "LaFeC2", "space_group": "P4_1", "property": "magnetic ground state among collinear orders", "method": {"name": "r²SCAN", "program": "dft", "known_error": "On metals of V to Ni other than oxides and halides in our tests, it told rightly whether a magnet has a net moment or is an antiferromagnet in 82 of 96, made strong magnets' net moments 14% too large on average, and gave moments to 13 of 22 that have no magnetic order. Its competing phases and elements may have used any of our builds. Put on one zero, their energies agreed within 0.13 meV per atom in nine of ten, but about one magnetic run in fifty ended in another state."}, "notes": ["The moments are spins alone, and a site's is that within a sphere whose radius is about 0.4 of its atom's shortest bond.", "r²SCAN puts the magnetic metals Cr, Fe and Co too low in energy beside many of their compounds, so one that has been made can seem unstable, most of all where that element is among its competing phases.", "Plain r²SCAN's moments in the antiferromagnetic metals that we tested were about right where the measured ones are large, but 1 to 2 μB too high where those are about 2 μB or less. Plain r²SCAN also gives moments, small or large, to many metals that have no magnetic order."], "caution": "Some of these results are doubtful; see the notes after them.", "values": {"magnetic_order": "antiferromagnetic", "kind_of_order_is_decided_in_this_method": true, "net_moment_μB_per_formula_unit": 0.0, "site_moments_μB": {"Fe": [1.73, -1.73]}, "list_of_orders": [{"order": "the ground state's order (spins opposed in all of the Fe–Fe pairs at 3.82 Å and none of the other Fe–Fe pairs at 3.90 Å)", "energy_meV_per_magnetic_atom": -68}, {"order": "spins opposed in all of the Fe–Fe pairs at 3.82 Å and all of the other Fe–Fe pairs at 3.90 Å", "energy_meV_per_magnetic_atom": -59}, {"order": "spins opposed in all of the Fe–Fe pairs at 3.82 Å and half of the other Fe–Fe pairs at 3.90 Å", "energy_meV_per_magnetic_atom": -57}, {"order": "parallel spins", "energy_meV_per_magnetic_atom": 0}]}, "structure": {"cell": {"a": 3.896, "c": 14.724}, "sites": [["La", "4a", 0.149, 0.1551, 0], ["Fe", "4a", 0.3494, 0.3776, 0.3975], ["C", "4a", 0.1347, 0.3493, 0.6087], ["C", "4a", 0.3454, 0.3576, 0.5321]], "relaxed_in": "r²SCAN", "starting_structure": "a calculated one from the Alexandria database"}, "ground_state": {"method": "r²SCAN", "program": "dft", "energy_above_hull_meV_per_atom": 42}, "notes_on_the_results": {"notes": ["By their coarse meshes of k-points, the list's energies can be several meV off.", "Another structure of this formula, one built by analogy in space group Amm2, lies 13 meV per atom below the crystal.", "Spins are opposed in all of the Fe–Fe pairs at 3.83 Å and in none at 3.90 Å. The spins form alternating (001) layers, 3.7 Å apart.", "This is the lowest state found from 17 collinear starts. The list's distances and energies, per Fe, are from rougher runs with fewer k-points, on the structure relaxed from parallel spins. With the two compared states relaxed and with the full k-points, this state lies 73 meV per Fe below parallel spins. The list leaves out further states, from −44 up."]}}